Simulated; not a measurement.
{"material": "amorphous Al₀.₈Nb₀.₂O₁.₇ on 4H-SiC", "family": "amorphous insulators on GaN and silicon carbide", "design": {"channel": "4H-SiC", "host": "Al", "guest": "Nb", "share": 0.2, "nitrogen": 0}, "what": "one periodic stack of amorphous Al₀.₈Nb₀.₂O₁.₇ and 4H-SiC(0001), with two interfaces", "formula": "Al32Nb8C120H24O80Si120", "method": "Quenched from the melt with the learned potential PET-MAD, and partly relaxed in r²SCAN with the channel's inner planes held. The barriers use this stack's line-up, HSE06 edges for the channel, and dielectric-dependent PBE0 edges for the vibrating glass. The channel is two mirrored halves, whose backs are capped with hydrogen and face each other across a gap.", "check_against_measurements": {"summary": "Barriers for holes were compared with 18 photoemission values from three groups, mostly of simple oxides on GaN. A change of insulator within one group's values was 0.63 eV off, against 1.03 eV for predicting no change, but among the metal oxides alone it was hardly better than predicting no change. Barriers for electrons failed the same check (1.6 eV off, no better than no change), and oxynitrides, the interface's own dipole and the other properties are unchecked.", "properties": {"barrier for holes": {"bar": "missed, with an error in a change of 0.63 eV, where 0.5 was allowed and predicting no change gives 1.03", "least_change_taken_as_resolved": "0.65 eV"}}, "failed": {"barrier for electrons": "an error in a change of 1.63 eV, against a bar of 0.50 and 1.60 for predicting no change"}}, "known_limit": "Against 12 measured cases on GaN and SiC, ten of this method's conduction edges were within about 0.8 eV, as often high as low. MgO's was about 3 eV too low, and that of an oxide of Al and Ti 1.5 eV too high. So a change in the barrier for electrons between insulators was no better than predicting none.", "caveats": ["By our own rule, a cell is partly crystallised if its cations' strongest Bragg peak is over half a perfect crystal's. Glassy ones have 0.15 to 0.4 of it, and some lie between.", "The hybrid's gaps of these glasses can miss those of real films by about 2 eV either way. Silica's is 9.9 eV against a measured 8.9 (Afanas'ev and Stesmans, 2000), and MgO's barriers on GaN are 2.3 eV for holes and 0.1 for electrons, against a measured 1.2 and 2.8 (Supardan and colleagues, 2019)."], "against_photoemission": "This very pair wasn't compared. In the check's Al₂O₃ on 4H-SiC, the insulator's conduction edge over the channel's valence edge is 0.82 eV below one group's measured value, and the barrier for holes is 0.71 eV above one group's measured value. This design may miss by another amount.", "quench_ps": 13.8, "partly_crystallised": false, "strongest_bragg_peak_of_the_cations": 0.211, "barriers_ev": {"electrons": 0.845, "holes": 2.689}, "r2scan_gap_at_one_k_point_ev": 2.04, "largest_force_left_ev_angstrom": 0.126, "structure_from_learned_potential": {"lattice_angstrom": [[9.228, 5.328, 0.0], [-9.228, 5.328, 0.0], [0.0, 0.0, 44.755]], "sites_fractional": [["Si", 0.0009, 0.5034, 0.6113], ["Si", 0.1644, 0.8289, 0.6138], ["Si", 0.0035, 0.0021, 0.6136], ["Si", 0.1668, 0.3358, 0.611], ["Si", 0.3351, 0.669, 0.6074], ["Si", 0.3344, 0.1663, 0.6138], ["Si", 0.4946, 0.4977, 0.6138], ["Si", 0.6644, 0.8373, 0.6132], ["Si", 0.4997, 0.0011, 0.6129], ["Si", 0.6722, 0.3404, 0.6138], ["Si", 0.8318, 0.6728, 0.6118], ["Si", 0.8358, 0.1698, 0.6116], ["C", 0.1658, 0.6673, 0.5972], ["C", 0.3311, 0.999, 0.5996], ["C", 0.1687, 0.1689, 0.599], ["C", 0.3331, 0.4988, 0.5971], ["C", 0.5015, 0.8378, 0.5967], ["C", 0.5008, 0.3339, 0.5999], ["C", 0.6606, 0.6667, 0.5992], ["C", 0.8359, 0.002, 0.5992], ["C", 0.6684, 0.1704, 0.5992], ["C", 0.8353, 0.5053, 0.5983], ["C", 0.002, 0.8365, 0.5985], ["C", 0.0005, 0.3362, 0.5976], ["Si", 0.1658, 0.6671, 0.5554], ["Si", 0.3325, 0.9996, 0.5569], ["Si", 0.1669, 0.1666, 0.5564], ["Si", 0.3337, 0.4991, 0.5554], ["Si", 0.5009, 0.8348, 0.5555], ["Si", 0.5002, 0.3334, 0.5569], ["Si", 0.6649, 0.6664, 0.5566], ["Si", 0.8338, 0.0, 0.5566], ["Si", 0.6668, 0.1674, 0.5566], ["Si", 0.8335, 0.5008, 0.5562], ["Si", 0.0007, 0.8342, 0.5564], ["Si", 0.9999, 0.3338, 0.5556], ["C", 0.1667, 0.5, 0.5421], ["C", 0.3333, 0.8333, 0.5421], ["C", 0.1667, 1.0, 0.5421], ["C", 0.3333, 0.3333, 0.5421], ["C", 0.5, 0.6667, 0.5421], ["C", 0.5, 0.1667, 0.5421], ["C", 0.6667, 0.5, 0.5421], ["C", 0.8333, 0.8333, 0.5421], ["C", 0.6667, 1.0, 0.5421], ["C", 0.8333, 0.3333, 0.5421], ["C", 0.0, 0.6667, 0.5421], ["C", 0.0, 0.1667, 0.5421], ["Si", 0.1667, 0.5, 0.4998], ["Si", 0.3333, 0.8333, 0.4998], ["Si", 0.1667, 1.0, 0.4998], ["Si", 0.3333, 0.3333, 0.4998], ["Si", 0.5, 0.6667, 0.4998], ["Si", 0.5, 0.1667, 0.4998], ["Si", 0.6667, 0.5, 0.4998], ["Si", 0.8333, 0.8333, 0.4998], ["Si", 0.6667, 1.0, 0.4998], ["Si", 0.8333, 0.3333, 0.4998], ["Si", 0.0, 0.6667, 0.4998], ["Si", 0.0, 0.1667, 0.4998], ["C", 0.1667, 0.6667, 0.4857], ["C", 0.3333, 0.0, 0.4857], ["C", 0.1667, 0.1667, 0.4857], ["C", 0.3333, 0.5, 0.4857], ["C", 0.5, 0.8333, 0.4857], ["C", 0.5, 0.3333, 0.4857], ["C", 0.6667, 0.6667, 0.4857], ["C", 0.8333, 0.0, 0.4857], ["C", 0.6667, 0.1667, 0.4857], ["C", 0.8333, 0.5, 0.4857], ["C", 0.0, 0.8333, 0.4857], ["C", 0.0, 0.3333, 0.4857], ["Si", 0.1667, 0.6667, 0.4435], ["Si", 0.3333, 0.0, 0.4435], ["Si", 0.1667, 0.1667, 0.4435], ["Si", 0.3333, 0.5, 0.4435], ["Si", 0.5, 0.8333, 0.4435], ["Si", 0.5, 0.3333, 0.4435], ["Si", 0.6667, 0.6667, 0.4435], ["Si", 0.8333, 0.0, 0.4435], ["Si", 0.6667, 0.1667, 0.4435], ["Si", 0.8333, 0.5, 0.4435], ["Si", 0.0, 0.8333, 0.4435], ["Si", 0.0, 0.3333, 0.4435], ["C", 1.0, 0.5, 0.4296], ["C", 0.1667, 0.8333, 0.4296], ["C", 0.0, 0.0, 0.4296], ["C", 0.1667, 0.3333, 0.4296], ["C", 0.3333, 0.6667, 0.4296], ["C", 0.3333, 0.1667, 0.4296], ["C", 0.5, 0.5, 0.4296], ["C", 0.6667, 0.8333, 0.4296], ["C", 0.5, 1.0, 0.4296], ["C", 0.6667, 0.3333, 0.4296], ["C", 0.8333, 0.6667, 0.4296], ["C", 0.8333, 0.1667, 0.4296], ["Si", 1.0, 0.5, 0.3873], ["Si", 0.1667, 0.8333, 0.3873], ["Si", 0.0, 0.0, 0.3873], ["Si", 0.1667, 0.3333, 0.3873], ["Si", 0.3333, 0.6667, 0.3873], ["Si", 0.3333, 0.1667, 0.3873], ["Si", 0.5, 0.5, 0.3873], ["Si", 0.6667, 0.8333, 0.3873], ["Si", 0.5, 1.0, 0.3873], ["Si", 0.6667, 0.3333, 0.3873], ["Si", 0.8333, 0.6667, 0.3873], ["Si", 0.8333, 0.1667, 0.3873], ["C", 0.1667, 0.6667, 0.3732], ["C", 0.3333, 0.0, 0.3732], ["C", 0.1667, 0.1667, 0.3732], ["C", 0.3333, 0.5, 0.3732], ["C", 0.5, 0.8333, 0.3732], ["C", 0.5, 0.3333, 0.3732], ["C", 0.6667, 0.6667, 0.3732], ["C", 0.8333, 0.0, 0.3732], ["C", 0.6667, 0.1667, 0.3732], ["C", 0.8333, 0.5, 0.3732], ["C", 0.0, 0.8333, 0.3732], ["C", 0.0, 0.3333, 0.3732], ["H", 0.1667, 0.6667, 0.3493], ["H", 0.3333, 0.0, 0.3493], ["H", 0.1667, 0.1667, 0.3493], ["H", 0.3333, 0.5, 0.3493], ["H", 0.5, 0.8333, 0.3493], ["H", 0.5, 0.3333, 0.3493], ["H", 0.6667, 0.6667, 0.3493], ["H", 0.8333, 0.0, 0.3493], ["H", 0.6667, 0.1667, 0.3493], ["H", 0.8333, 0.5, 0.3493], ["H", 0.0, 0.8333, 0.3493], ["H", 0.0, 0.3333, 0.3493], ["Si", 0.9995, 0.5068, 0.0006], ["Si", 0.1639, 0.8327, 0.9995], ["Si", 0.0071, 0.0036, 0.9984], ["Si", 0.1671, 0.3392, 0.9993], ["Si", 0.3314, 0.669, 0.0033], ["Si", 0.3367, 0.1717, 1.0], ["Si", 0.4981, 0.5035, 0.0005], ["Si", 0.6648, 0.8358, 0.0004], ["Si", 0.504, 0.0011, 0.9985], ["Si", 0.6713, 0.3428, 0.9982], ["Si", 0.8311, 0.6709, 0.0013], ["Si", 0.8368, 0.1742, 0.0003], ["C", 0.1653, 0.67, 0.0152], ["C", 0.3339, 0.0009, 0.0125], ["C", 0.1677, 0.1716, 0.0132], ["C", 0.332, 0.5011, 0.0149], ["C", 0.5002, 0.8356, 0.0151], ["C", 0.5027, 0.338, 0.0134], ["C", 0.6649, 0.6693, 0.0146], ["C", 0.8369, 0.0037, 0.0122], ["C", 0.6679, 0.1719, 0.0128], ["C", 0.8344, 0.5055, 0.0146], ["C", 0.0005, 0.8368, 0.014], ["C", 0.0025, 0.3401, 0.0141], ["Si", 0.166, 0.6674, 0.0569], ["Si", 0.3335, 0.9999, 0.0555], ["Si", 0.1664, 0.1674, 0.0559], ["Si", 0.3329, 0.4995, 0.0568], ["Si", 0.5003, 0.834, 0.0567], ["Si", 0.5009, 0.3342, 0.0559], ["Si", 0.6661, 0.6669, 0.0566], ["Si", 0.8343, 0.0006, 0.0556], ["Si", 0.6666, 0.1677, 0.0556], ["Si", 0.8334, 0.5006, 0.0564], ["Si", 0.0004, 0.8342, 0.0563], ["Si", 0.0006, 0.3347, 0.0563], ["C", 0.1667, 0.5, 0.0702], ["C", 0.3333, 0.8333, 0.0702], ["C", 0.1667, 1.0, 0.0702], ["C", 0.3333, 0.3333, 0.0702], ["C", 0.5, 0.6667, 0.0702], ["C", 0.5, 0.1667, 0.0702], ["C", 0.6667, 0.5, 0.0702], ["C", 0.8333, 0.8333, 0.0702], ["C", 0.6667, 1.0, 0.0702], ["C", 0.8333, 0.3333, 0.0702], ["C", 0.0, 0.6667, 0.0702], ["C", 0.0, 0.1667, 0.0702], ["Si", 0.1667, 0.5, 0.1125], ["Si", 0.3333, 0.8333, 0.1125], ["Si", 0.1667, 1.0, 0.1125], ["Si", 0.3333, 0.3333, 0.1125], ["Si", 0.5, 0.6667, 0.1125], ["Si", 0.5, 0.1667, 0.1125], ["Si", 0.6667, 0.5, 0.1125], ["Si", 0.8333, 0.8333, 0.1125], ["Si", 0.6667, 1.0, 0.1125], ["Si", 0.8333, 0.3333, 0.1125], ["Si", 0.0, 0.6667, 0.1125], ["Si", 0.0, 0.1667, 0.1125], ["C", 0.1667, 0.6667, 0.1266], ["C", 0.3333, 0.0, 0.1266], ["C", 0.1667, 0.1667, 0.1266], ["C", 0.3333, 0.5, 0.1266], ["C", 0.5, 0.8333, 0.1266], ["C", 0.5, 0.3333, 0.1266], ["C", 0.6667, 0.6667, 0.1266], ["C", 0.8333, 0.0, 0.1266], ["C", 0.6667, 0.1667, 0.1266], ["C", 0.8333, 0.5, 0.1266], ["C", 0.0, 0.8333, 0.1266], ["C", 0.0, 0.3333, 0.1266], ["Si", 0.1667, 0.6667, 0.1688], ["Si", 0.3333, 0.0, 0.1688], ["Si", 0.1667, 0.1667, 0.1688], ["Si", 0.3333, 0.5, 0.1688], ["Si", 0.5, 0.8333, 0.1688], ["Si", 0.5, 0.3333, 0.1688], ["Si", 0.6667, 0.6667, 0.1688], ["Si", 0.8333, 0.0, 0.1688], ["Si", 0.6667, 0.1667, 0.1688], ["Si", 0.8333, 0.5, 0.1688], ["Si", 0.0, 0.8333, 0.1688], ["Si", 0.0, 0.3333, 0.1688], ["C", 1.0, 0.5, 0.1827], ["C", 0.1667, 0.8333, 0.1827], ["C", 0.0, 0.0, 0.1827], ["C", 0.1667, 0.3333, 0.1827], ["C", 0.3333, 0.6667, 0.1827], ["C", 0.3333, 0.1667, 0.1827], ["C", 0.5, 0.5, 0.1827], ["C", 0.6667, 0.8333, 0.1827], ["C", 0.5, 1.0, 0.1827], ["C", 0.6667, 0.3333, 0.1827], ["C", 0.8333, 0.6667, 0.1827], ["C", 0.8333, 0.1667, 0.1827], ["Si", 1.0, 0.5, 0.225], ["Si", 0.1667, 0.8333, 0.225], ["Si", 0.0, 0.0, 0.225], ["Si", 0.1667, 0.3333, 0.225], ["Si", 0.3333, 0.6667, 0.225], ["Si", 0.3333, 0.1667, 0.225], ["Si", 0.5, 0.5, 0.225], ["Si", 0.6667, 0.8333, 0.225], ["Si", 0.5, 1.0, 0.225], ["Si", 0.6667, 0.3333, 0.225], ["Si", 0.8333, 0.6667, 0.225], ["Si", 0.8333, 0.1667, 0.225], ["C", 0.1667, 0.6667, 0.2391], ["C", 0.3333, 0.0, 0.2391], ["C", 0.1667, 0.1667, 0.2391], ["C", 0.3333, 0.5, 0.2391], ["C", 0.5, 0.8333, 0.2391], ["C", 0.5, 0.3333, 0.2391], ["C", 0.6667, 0.6667, 0.2391], ["C", 0.8333, 0.0, 0.2391], ["C", 0.6667, 0.1667, 0.2391], ["C", 0.8333, 0.5, 0.2391], ["C", 0.0, 0.8333, 0.2391], ["C", 0.0, 0.3333, 0.2391], ["H", 0.1667, 0.6667, 0.263], ["H", 0.3333, 0.0, 0.263], ["H", 0.1667, 0.1667, 0.263], ["H", 0.3333, 0.5, 0.263], ["H", 0.5, 0.8333, 0.263], ["H", 0.5, 0.3333, 0.263], ["H", 0.6667, 0.6667, 0.263], ["H", 0.8333, 0.0, 0.263], ["H", 0.6667, 0.1667, 0.263], ["H", 0.8333, 0.5, 0.263], ["H", 0.0, 0.8333, 0.263], ["H", 0.0, 0.3333, 0.263], ["O", 0.1741, 0.3842, 0.8127], ["Al", 0.1736, 0.0708, 0.675], ["O", 0.4754, 0.3825, 0.8587], ["Al", 0.6364, 0.6706, 0.9395], ["O", 0.0434, 0.4324, 0.7624], ["O", 0.9195, 0.6283, 0.6926], ["O", 0.2894, 0.4197, 0.7504], ["O", 0.5828, 0.7928, 0.747], ["O", 0.4928, 0.8921, 0.8243], ["O", 0.4835, 0.6821, 0.9246], ["O", 0.0052, 0.5016, 0.649], ["O", 0.9346, 0.1295, 0.913], ["O", 0.6296, 0.5878, 0.8141], ["O", 0.3377, 0.1782, 0.9641], ["Al", 0.4741, 0.0479, 0.8331], ["O", 0.8919, 0.0765, 0.8579], ["O", 0.7803, 0.3549, 0.7528], ["Al", 0.5944, 0.9424, 0.6725], ["O", 0.4696, 0.5302, 0.7049], ["Al", 0.9112, 0.4644, 0.7815], ["O", 0.6512, 0.8258, 0.964], ["O", 0.8927, 0.8366, 0.7548], ["O", 0.3312, 0.1881, 0.9046], ["O", 0.6657, 0.562, 0.7525], ["O", 0.6175, 0.9316, 0.8996], ["Al", 0.4011, 0.054, 0.7702], ["Al", 0.8026, 0.9592, 0.8917], ["O", 0.3434, 0.8212, 0.9196], ["O", 0.9693, 0.6518, 0.7649], ["Nb", 0.9126, 0.0113, 0.7721], ["O", 0.8593, 0.1888, 0.6487], ["O", 0.8621, 0.1983, 0.9643], ["Al", 0.6267, 0.3748, 0.7438], ["O", 0.488, 0.5195, 0.9639], ["O", 0.6697, 0.0519, 0.703], ["O", 0.4646, 0.4814, 0.6511], ["Nb", 0.9763, 0.2993, 0.9308], ["O", 0.3848, 0.9826, 0.8689], ["O", 0.9635, 0.8355, 0.8111], ["Al", 0.6338, 0.9774, 0.7375], ["O", 0.6237, 0.5334, 0.9112], ["O", 0.2732, 0.2341, 0.6989], ["O", 0.505, 0.9997, 0.6487], ["O", 0.318, 0.4285, 0.906], ["O", 0.1315, 0.9868, 0.8514], ["O", 0.1527, 0.8034, 0.6501], ["Nb", 0.7895, 0.6787, 0.7881], ["Al", 0.9011, 0.2988, 0.7362], ["Al", 0.2376, 0.5148, 0.8856], ["O", 0.0858, 0.1149, 0.7523], ["O", 0.8272, 0.6871, 0.6471], ["Al", 0.5242, 0.8592, 0.9383], ["O", 0.3344, 0.0239, 0.8082], ["O", 0.751, 0.7699, 0.7012], ["O", 0.9932, 0.0944, 0.8098], ["O", 0.6882, 0.3627, 0.6496], ["O", 0.3125, 0.6581, 0.9666], ["O", 0.1647, 0.5301, 0.9207], ["Al", 0.1926, 0.6902, 0.9419], ["O", 0.8704, 0.3593, 0.6988], ["Al", 0.2108, 0.0961, 0.9371], ["O", 0.517, 0.9852, 0.9631], ["Al", 0.1515, 0.8876, 0.8199], ["Al", 0.096, 0.6608, 0.6772], ["O", 0.1725, 0.3558, 0.9617], ["Nb", 0.0049, 0.3287, 0.674], ["O", 0.1652, 0.7353, 0.8244], ["O", 0.1417, 0.8074, 0.9625], ["O", 0.3386, 0.6791, 0.865], ["O", 0.515, 0.9722, 0.7665], ["O", 0.6933, 0.3736, 0.9626], ["O", 0.0316, 0.261, 0.7117], ["Al", 0.7923, 0.667, 0.8905], ["Al", 0.8404, 0.4916, 0.9397], ["O", 0.9019, 0.3402, 0.8139], ["Al", 0.945, 0.9522, 0.8407], ["Al", 0.3328, 0.5216, 0.942], ["Al", 0.4327, 0.8537, 0.885], ["O", 0.6596, 0.854, 0.6489], ["O", 0.0788, 0.3791, 0.8695], ["Al", 0.6229, 0.6704, 0.727], ["O", 0.7249, 0.8558, 0.7946], ["O", 0.7766, 0.5321, 0.864], ["Al", 0.7765, 0.4455, 0.683], ["O", 0.8186, 0.1075, 0.7532], ["O", 0.7952, 0.5073, 0.8025], ["Nb", 0.0731, 0.8026, 0.7354], ["O", 0.0607, 0.9199, 0.6994], ["O", 0.8041, 0.8135, 0.9197], ["O", 0.4776, 0.2284, 0.7581], ["O", 0.1571, 0.3405, 0.6482], ["Al", 0.5376, 0.8235, 0.7866], ["O", 0.8568, 0.3601, 0.9166], ["O", 0.3366, 0.6625, 0.6433], ["Al", 0.2223, 0.4789, 0.7779], ["Al", 0.1905, 0.2665, 0.7303], ["Nb", 0.0041, 0.2728, 0.8339], ["Al", 0.4535, 0.3693, 0.6839], ["Al", 0.2459, 0.0228, 0.8826], ["O", 0.1799, 0.7538, 0.7118], ["Al", 0.9676, 0.8189, 0.938], ["O", 0.4598, 0.7835, 0.6938], ["O", 0.8232, 0.6786, 0.9645], ["O", 0.1721, 0.5323, 0.6899], ["Nb", 0.3702, 0.6036, 0.6801], ["O", 0.6015, 0.232, 0.8328], ["O", 0.3566, 0.6587, 0.7929], ["Al", 0.3186, 0.7235, 0.8267], ["O", 0.6102, 0.3843, 0.7033], ["O", 0.3295, 0.1645, 0.6509], ["O", 0.1221, 0.9423, 0.9134], ["O", 0.9227, 0.6525, 0.9164], ["Al", 0.4504, 0.3827, 0.8971], ["O", 0.019, 0.0049, 0.6504], ["O", 0.8224, 0.8208, 0.8669], ["O", 0.2214, 0.9406, 0.7567], ["Al", 0.8903, 0.7859, 0.68], ["O", 0.0361, 0.9966, 0.9614], ["O", 0.0006, 0.5217, 0.9632], ["Nb", 0.6409, 0.4274, 0.8365]]}, "structure_after_r2scan": {"lattice_angstrom": [[9.228, 5.328, 0.0], [-9.228, 5.328, 0.0], [0.0, 0.0, 44.755]], "sites_fractional": [["Si", 0.9999, 0.4993, 0.6112], ["Si", 0.1633, 0.8258, 0.6138], ["Si", 0.0045, 0.0008, 0.6131], ["Si", 0.1675, 0.3339, 0.6108], ["Si", 0.3348, 0.6664, 0.6078], ["Si", 0.3353, 0.1652, 0.6138], ["Si", 0.495, 0.4953, 0.6133], ["Si", 0.6654, 0.8347, 0.6129], ["Si", 0.4994, 0.9975, 0.6133], ["Si", 0.6715, 0.337, 0.6133], ["Si", 0.8323, 0.6706, 0.6116], ["Si", 0.8354, 0.1664, 0.6114], ["C", 0.1654, 0.6646, 0.5974], ["C", 0.3311, 0.997, 0.6001], ["C", 0.1702, 0.168, 0.5988], ["C", 0.3335, 0.4974, 0.597], ["C", 0.5013, 0.835, 0.5969], ["C", 0.5011, 0.3318, 0.5997], ["C", 0.6615, 0.6645, 0.5991], ["C", 0.8361, 0.9995, 0.599], ["C", 0.6676, 0.1672, 0.5993], ["C", 0.8351, 0.5028, 0.5983], ["C", 0.0021, 0.8344, 0.5983], ["C", 0.0004, 0.3334, 0.5976], ["Si", 0.1657, 0.6666, 0.5556], ["Si", 0.3324, 0.9992, 0.557], ["Si", 0.1674, 0.1667, 0.5563], ["Si", 0.3337, 0.499, 0.5554], ["Si", 0.5008, 0.8342, 0.5556], ["Si", 0.5001, 0.333, 0.5567], ["Si", 0.6648, 0.666, 0.5566], ["Si", 0.8338, 0.9996, 0.5564], ["Si", 0.6666, 0.1666, 0.5566], ["Si", 0.8336, 0.5005, 0.5562], ["Si", 0.0008, 0.8338, 0.5564], ["Si", 1.0, 0.3334, 0.5556], ["C", 0.1667, 0.5, 0.5421], ["C", 0.3333, 0.8333, 0.5421], ["C", 0.1667, 1.0, 0.5421], ["C", 0.3333, 0.3333, 0.5421], ["C", 0.5, 0.6667, 0.5421], ["C", 0.5, 0.1667, 0.5421], ["C", 0.6667, 0.5, 0.5421], ["C", 0.8333, 0.8333, 0.5421], ["C", 0.6667, 1.0, 0.5421], ["C", 0.8333, 0.3333, 0.5421], ["C", 0.0, 0.6667, 0.5421], ["C", 0.0, 0.1667, 0.5421], ["Si", 0.1667, 0.5, 0.4998], ["Si", 0.3333, 0.8333, 0.4998], ["Si", 0.1667, 1.0, 0.4998], ["Si", 0.3333, 0.3333, 0.4998], ["Si", 0.5, 0.6667, 0.4998], ["Si", 0.5, 0.1667, 0.4998], ["Si", 0.6667, 0.5, 0.4998], ["Si", 0.8333, 0.8333, 0.4998], ["Si", 0.6667, 1.0, 0.4998], ["Si", 0.8333, 0.3333, 0.4998], ["Si", 0.0, 0.6667, 0.4998], ["Si", 0.0, 0.1667, 0.4998], ["C", 0.1667, 0.6667, 0.4857], ["C", 0.3333, 0.0, 0.4857], ["C", 0.1667, 0.1667, 0.4857], ["C", 0.3333, 0.5, 0.4857], ["C", 0.5, 0.8333, 0.4857], ["C", 0.5, 0.3333, 0.4857], ["C", 0.6667, 0.6667, 0.4857], ["C", 0.8333, 0.0, 0.4857], ["C", 0.6667, 0.1667, 0.4857], ["C", 0.8333, 0.5, 0.4857], ["C", 0.0, 0.8333, 0.4857], ["C", 0.0, 0.3333, 0.4857], ["Si", 0.1667, 0.6667, 0.4435], ["Si", 0.3333, 0.0, 0.4435], ["Si", 0.1667, 0.1667, 0.4435], ["Si", 0.3333, 0.5, 0.4435], ["Si", 0.5, 0.8333, 0.4435], ["Si", 0.5, 0.3333, 0.4435], ["Si", 0.6667, 0.6667, 0.4435], ["Si", 0.8333, 0.0, 0.4435], ["Si", 0.6667, 0.1667, 0.4435], ["Si", 0.8333, 0.5, 0.4435], ["Si", 0.0, 0.8333, 0.4435], ["Si", 0.0, 0.3333, 0.4435], ["C", 1.0, 0.5, 0.4296], ["C", 0.1667, 0.8333, 0.4296], ["C", 0.0, 0.0, 0.4296], ["C", 0.1667, 0.3333, 0.4296], ["C", 0.3333, 0.6667, 0.4296], ["C", 0.3333, 0.1667, 0.4296], ["C", 0.5, 0.5, 0.4296], ["C", 0.6667, 0.8333, 0.4296], ["C", 0.5, 1.0, 0.4296], ["C", 0.6667, 0.3333, 0.4296], ["C", 0.8333, 0.6667, 0.4296], ["C", 0.8333, 0.1667, 0.4296], ["Si", 1.0, 0.5, 0.3873], ["Si", 0.1667, 0.8333, 0.3873], ["Si", 0.0, 0.0, 0.3873], ["Si", 0.1667, 0.3333, 0.3873], ["Si", 0.3333, 0.6667, 0.3873], ["Si", 0.3333, 0.1667, 0.3873], ["Si", 0.5, 0.5, 0.3873], ["Si", 0.6667, 0.8333, 0.3873], ["Si", 0.5, 1.0, 0.3873], ["Si", 0.6667, 0.3333, 0.3873], ["Si", 0.8333, 0.6667, 0.3873], ["Si", 0.8333, 0.1667, 0.3873], ["C", 0.1667, 0.6667, 0.3732], ["C", 0.3333, 0.0, 0.3732], ["C", 0.1667, 0.1667, 0.3732], ["C", 0.3333, 0.5, 0.3732], ["C", 0.5, 0.8333, 0.3732], ["C", 0.5, 0.3333, 0.3732], ["C", 0.6667, 0.6667, 0.3732], ["C", 0.8333, 0.0, 0.3732], ["C", 0.6667, 0.1667, 0.3732], ["C", 0.8333, 0.5, 0.3732], ["C", 0.0, 0.8333, 0.3732], ["C", 0.0, 0.3333, 0.3732], ["H", 0.1667, 0.6667, 0.3493], ["H", 0.3333, 0.0, 0.3493], ["H", 0.1667, 0.1667, 0.3493], ["H", 0.3333, 0.5, 0.3493], ["H", 0.5, 0.8333, 0.3493], ["H", 0.5, 0.3333, 0.3493], ["H", 0.6667, 0.6667, 0.3493], ["H", 0.8333, 0.0, 0.3493], ["H", 0.6667, 0.1667, 0.3493], ["H", 0.8333, 0.5, 0.3493], ["H", 0.0, 0.8333, 0.3493], ["H", 0.0, 0.3333, 0.3493], ["Si", 0.9984, 0.5027, 0.0008], ["Si", 0.162, 0.8283, 0.9996], ["Si", 0.0053, 0.9989, 0.9984], ["Si", 0.1652, 0.3345, 0.9998], ["Si", 0.3304, 0.6651, 0.0033], ["Si", 0.3349, 0.1674, 0.9996], ["Si", 0.4965, 0.4994, 0.001], ["Si", 0.6628, 0.8315, 0.0004], ["Si", 0.5019, 0.9967, 0.9983], ["Si", 0.6699, 0.3384, 0.9983], ["Si", 0.8287, 0.6675, 0.0015], ["Si", 0.8353, 0.1695, 0.0004], ["C", 0.1646, 0.6665, 0.0152], ["C", 0.3325, 0.9976, 0.0123], ["C", 0.1664, 0.1676, 0.0131], ["C", 0.3305, 0.4977, 0.015], ["C", 0.4987, 0.8322, 0.0151], ["C", 0.5011, 0.3339, 0.0133], ["C", 0.663, 0.6658, 0.0149], ["C", 0.8352, 0.9996, 0.0122], ["C", 0.6664, 0.1679, 0.0126], ["C", 0.8332, 0.5025, 0.0145], ["C", 0.9991, 0.8329, 0.0141], ["C", 0.0006, 0.3362, 0.0142], ["Si", 0.1658, 0.6668, 0.0569], ["Si", 0.3332, 0.9991, 0.0554], ["Si", 0.1661, 0.1667, 0.0558], ["Si", 0.3326, 0.499, 0.0568], ["Si", 0.4999, 0.8334, 0.0566], ["Si", 0.5005, 0.3333, 0.0558], ["Si", 0.6657, 0.6663, 0.0566], ["Si", 0.834, 0.9997, 0.0556], ["Si", 0.6662, 0.1669, 0.0555], ["Si", 0.8332, 0.5002, 0.0564], ["Si", 0.0001, 0.8335, 0.0562], ["Si", 0.0004, 0.3341, 0.0563], ["C", 0.1667, 0.5, 0.0702], ["C", 0.3333, 0.8333, 0.0702], ["C", 0.1667, 1.0, 0.0702], ["C", 0.3333, 0.3333, 0.0702], ["C", 0.5, 0.6667, 0.0702], ["C", 0.5, 0.1667, 0.0702], ["C", 0.6667, 0.5, 0.0702], ["C", 0.8333, 0.8333, 0.0702], ["C", 0.6667, 1.0, 0.0702], ["C", 0.8333, 0.3333, 0.0702], ["C", 0.0, 0.6667, 0.0702], ["C", 0.0, 0.1667, 0.0702], ["Si", 0.1667, 0.5, 0.1125], ["Si", 0.3333, 0.8333, 0.1125], ["Si", 0.1667, 1.0, 0.1125], ["Si", 0.3333, 0.3333, 0.1125], ["Si", 0.5, 0.6667, 0.1125], ["Si", 0.5, 0.1667, 0.1125], ["Si", 0.6667, 0.5, 0.1125], ["Si", 0.8333, 0.8333, 0.1125], ["Si", 0.6667, 1.0, 0.1125], ["Si", 0.8333, 0.3333, 0.1125], ["Si", 0.0, 0.6667, 0.1125], ["Si", 0.0, 0.1667, 0.1125], ["C", 0.1667, 0.6667, 0.1266], ["C", 0.3333, 0.0, 0.1266], ["C", 0.1667, 0.1667, 0.1266], ["C", 0.3333, 0.5, 0.1266], ["C", 0.5, 0.8333, 0.1266], ["C", 0.5, 0.3333, 0.1266], ["C", 0.6667, 0.6667, 0.1266], ["C", 0.8333, 0.0, 0.1266], ["C", 0.6667, 0.1667, 0.1266], ["C", 0.8333, 0.5, 0.1266], ["C", 0.0, 0.8333, 0.1266], ["C", 0.0, 0.3333, 0.1266], ["Si", 0.1667, 0.6667, 0.1688], ["Si", 0.3333, 0.0, 0.1688], ["Si", 0.1667, 0.1667, 0.1688], ["Si", 0.3333, 0.5, 0.1688], ["Si", 0.5, 0.8333, 0.1688], ["Si", 0.5, 0.3333, 0.1688], ["Si", 0.6667, 0.6667, 0.1688], ["Si", 0.8333, 0.0, 0.1688], ["Si", 0.6667, 0.1667, 0.1688], ["Si", 0.8333, 0.5, 0.1688], ["Si", 0.0, 0.8333, 0.1688], ["Si", 0.0, 0.3333, 0.1688], ["C", 1.0, 0.5, 0.1827], ["C", 0.1667, 0.8333, 0.1827], ["C", 0.0, 0.0, 0.1827], ["C", 0.1667, 0.3333, 0.1827], ["C", 0.3333, 0.6667, 0.1827], ["C", 0.3333, 0.1667, 0.1827], ["C", 0.5, 0.5, 0.1827], ["C", 0.6667, 0.8333, 0.1827], ["C", 0.5, 1.0, 0.1827], ["C", 0.6667, 0.3333, 0.1827], ["C", 0.8333, 0.6667, 0.1827], ["C", 0.8333, 0.1667, 0.1827], ["Si", 1.0, 0.5, 0.225], ["Si", 0.1667, 0.8333, 0.225], ["Si", 0.0, 0.0, 0.225], ["Si", 0.1667, 0.3333, 0.225], ["Si", 0.3333, 0.6667, 0.225], ["Si", 0.3333, 0.1667, 0.225], ["Si", 0.5, 0.5, 0.225], ["Si", 0.6667, 0.8333, 0.225], ["Si", 0.5, 1.0, 0.225], ["Si", 0.6667, 0.3333, 0.225], ["Si", 0.8333, 0.6667, 0.225], ["Si", 0.8333, 0.1667, 0.225], ["C", 0.1667, 0.6667, 0.2391], ["C", 0.3333, 0.0, 0.2391], ["C", 0.1667, 0.1667, 0.2391], ["C", 0.3333, 0.5, 0.2391], ["C", 0.5, 0.8333, 0.2391], ["C", 0.5, 0.3333, 0.2391], ["C", 0.6667, 0.6667, 0.2391], ["C", 0.8333, 0.0, 0.2391], ["C", 0.6667, 0.1667, 0.2391], ["C", 0.8333, 0.5, 0.2391], ["C", 0.0, 0.8333, 0.2391], ["C", 0.0, 0.3333, 0.2391], ["H", 0.1667, 0.6667, 0.263], ["H", 0.3333, 0.0, 0.263], ["H", 0.1667, 0.1667, 0.263], ["H", 0.3333, 0.5, 0.263], ["H", 0.5, 0.8333, 0.263], ["H", 0.5, 0.3333, 0.263], ["H", 0.6667, 0.6667, 0.263], ["H", 0.8333, 0.0, 0.263], ["H", 0.6667, 0.1667, 0.263], ["H", 0.8333, 0.5, 0.263], ["H", 0.0, 0.8333, 0.263], ["H", 0.0, 0.3333, 0.263], ["O", 0.1658, 0.3533, 0.8134], ["Al", 0.1641, 0.0467, 0.6748], ["O", 0.4692, 0.3653, 0.8595], ["Al", 0.634, 0.6602, 0.9402], ["O", 0.0319, 0.3995, 0.7628], ["O", 0.907, 0.6039, 0.6927], ["O", 0.2815, 0.3879, 0.7521], ["O", 0.5658, 0.758, 0.7478], ["O", 0.4822, 0.8669, 0.8242], ["O", 0.4799, 0.6701, 0.9246], ["O", 0.0024, 0.4926, 0.649], ["O", 0.931, 0.1121, 0.9137], ["O", 0.623, 0.5596, 0.8135], ["O", 0.334, 0.1708, 0.9636], ["Al", 0.4645, 0.0233, 0.8329], ["O", 0.888, 0.0527, 0.859], ["O", 0.7666, 0.3223, 0.753], ["Al", 0.5846, 0.9232, 0.6726], ["O", 0.4458, 0.4924, 0.7045], ["Al", 0.8992, 0.4298, 0.7816], ["O", 0.6462, 0.8169, 0.9639], ["O", 0.8804, 0.8057, 0.7548], ["O", 0.3244, 0.1693, 0.9042], ["O", 0.6504, 0.527, 0.7527], ["O", 0.6116, 0.9166, 0.8996], ["Al", 0.3866, 0.0212, 0.7701], ["Al", 0.7956, 0.9389, 0.8924], ["O", 0.3369, 0.8073, 0.9198], ["O", 0.9543, 0.6183, 0.7638], ["Nb", 0.899, 0.98, 0.7729], ["O", 0.8595, 0.1824, 0.6485], ["O", 0.8615, 0.1897, 0.9644], ["Al", 0.6112, 0.34, 0.7431], ["O", 0.4855, 0.5121, 0.9643], ["O", 0.6581, 0.0282, 0.7039], ["O", 0.4617, 0.4724, 0.6507], ["Nb", 0.9767, 0.2839, 0.9309], ["O", 0.3754, 0.9598, 0.8687], ["O", 0.9529, 0.8072, 0.8108], ["Al", 0.6192, 0.943, 0.7374], ["O", 0.6163, 0.5187, 0.9116], ["O", 0.2609, 0.2018, 0.6997], ["O", 0.5014, 0.9894, 0.6492], ["O", 0.3123, 0.4117, 0.9071], ["O", 0.1215, 0.9594, 0.8516], ["O", 0.1501, 0.7996, 0.6503], ["Nb", 0.7835, 0.6454, 0.7872], ["Al", 0.8878, 0.2659, 0.7359], ["Al", 0.231, 0.4956, 0.8862], ["O", 0.0702, 0.0867, 0.7525], ["O", 0.8291, 0.6845, 0.6469], ["Al", 0.5175, 0.8469, 0.9388], ["O", 0.3231, 0.9958, 0.8081], ["O", 0.726, 0.7287, 0.7023], ["O", 0.9824, 0.0656, 0.8104], ["O", 0.6826, 0.3532, 0.6493], ["O", 0.3113, 0.6514, 0.9666], ["O", 0.1615, 0.5179, 0.9209], ["Al", 0.1863, 0.6775, 0.9424], ["O", 0.8627, 0.3375, 0.699], ["Al", 0.2059, 0.0806, 0.9371], ["O", 0.513, 0.9769, 0.9629], ["Al", 0.1412, 0.8606, 0.8202], ["Al", 0.0887, 0.6486, 0.6759], ["O", 0.1696, 0.3492, 0.9621], ["Nb", 0.0043, 0.3165, 0.6744], ["O", 0.1541, 0.7079, 0.8243], ["O", 0.1366, 0.7978, 0.9626], ["O", 0.3312, 0.6593, 0.8656], ["O", 0.5006, 0.9401, 0.7663], ["O", 0.6925, 0.3662, 0.9626], ["O", 0.0245, 0.2395, 0.7117], ["Al", 0.7835, 0.645, 0.8907], ["Al", 0.8397, 0.4739, 0.9394], ["O", 0.8915, 0.3071, 0.8142], ["Al", 0.9352, 0.9251, 0.841], ["Al", 0.3305, 0.5118, 0.9425], ["Al", 0.4265, 0.8343, 0.8854], ["O", 0.6606, 0.8481, 0.6488], ["O", 0.074, 0.3576, 0.8702], ["Al", 0.5958, 0.6289, 0.7277], ["O", 0.7138, 0.8329, 0.7947], ["O", 0.7679, 0.507, 0.8648], ["Al", 0.7647, 0.4195, 0.6835], ["O", 0.8051, 0.0744, 0.7532], ["O", 0.7924, 0.4811, 0.8035], ["Nb", 0.0577, 0.7755, 0.7351], ["O", 0.0418, 0.8933, 0.699], ["O", 0.7993, 0.8007, 0.9195], ["O", 0.4625, 0.1939, 0.7574], ["O", 0.1608, 0.3395, 0.6484], ["Al", 0.5257, 0.7945, 0.787], ["O", 0.8565, 0.344, 0.9166], ["O", 0.3325, 0.6562, 0.6438], ["Al", 0.2121, 0.4486, 0.7787], ["Al", 0.1812, 0.2384, 0.7309], ["Nb", 0.9973, 0.2466, 0.8348], ["Al", 0.4366, 0.3341, 0.6812], ["Al", 0.2386, 0.002, 0.8828], ["O", 0.1696, 0.7359, 0.7109], ["Al", 0.9618, 0.806, 0.9385], ["O", 0.4583, 0.7587, 0.6939], ["O", 0.8164, 0.6765, 0.9649], ["O", 0.1663, 0.5165, 0.6902], ["Nb", 0.3622, 0.5801, 0.6789], ["O", 0.5897, 0.2078, 0.8327], ["O", 0.3453, 0.6291, 0.7939], ["Al", 0.3088, 0.6986, 0.8272], ["O", 0.5951, 0.3538, 0.7028], ["O", 0.3334, 0.1657, 0.6516], ["O", 0.1157, 0.9257, 0.9137], ["O", 0.9151, 0.6364, 0.917], ["Al", 0.4441, 0.3654, 0.8979], ["O", 0.0247, 0.01, 0.6495], ["O", 0.8108, 0.7943, 0.8667], ["O", 0.2058, 0.9091, 0.7572], ["Al", 0.8697, 0.7534, 0.6821], ["O", 0.0338, 0.9882, 0.9614], ["O", 0.0003, 0.5155, 0.9632], ["Nb", 0.6318, 0.4035, 0.8372]]}, "definitions": "The barrier for holes is the channel's valence edge less the insulator's, and that for electrons is the insulator's conduction edge less the channel's. By our own rule, the glass's valence edge passes over one filled level for every 20 anions, which in oxides usually puts it 0.2 to 0.7 eV under the highest, and with nitrogen can put it further. Its conduction edge passes over up to as many empty levels that are spread over fewer than ten atoms.", "run_times": ["r²SCAN and HSE06 on the channel's crystal (8 atoms): 8 s on 16 vCPUs (Intel Xeon).", "melt, quench and vibrations of the glass with PET-MAD, 6 runs (119 atoms): 934 to 1,156 s each on 4 vCPUs (Intel Xeon).", "r²SCAN relaxation of the glass in the DFT code, 6 runs (119 atoms): 106 to 622 s each on 16 vCPUs (AMD EPYC, Intel Xeon).", "levels of the glass in the DFT code, once with HSE06 and twice with dielectric-dependent PBE0, 6 runs (119 atoms): 239 to 442 s each on 16 vCPUs (AMD EPYC, Intel Xeon).", "melt and quench of the insulator on the channel with PET-MAD, 10 runs (288 atoms): 848 to 2,480 s each on 16 vCPUs (AMD EPYC, Intel Xeon).", "r²SCAN relaxation of the stack in the DFT code, 10 runs (384 atoms): 169 to 578 s each on 16 vCPUs (Intel Xeon)."]}